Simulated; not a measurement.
{"formula": "Fe2Al3Si", "space_group": "Fd-3m", "property": "Bader charges", "method": {"name": "r²SCAN, with Bader's analysis of the density", "program": "our DFT code", "known_error": "In our tests on over 100 crystals, our DFT code's and VASP's mean charges of an element differed by 0.01 e in the median, and by about 0.3 e at most, in perchlorates, where our DFT code's match a calculation with all the electrons."}, "notes": ["A Bader charge is not an oxidation state: in a salt it's usually smaller, and in an alloy it also counts how the atoms share the space.", "Our own script averages the atoms' charges, and gives any maximum of the density on a bond between two like atoms of a non-metal or metalloid to those atoms.", "Electrons between the atoms, as in an electride, count as an atom's unless the density has a maximum there.", "The remaining notes are on the crystal's structure and ground state.", "r²SCAN puts the magnetic metals Cr, Fe and Co too low in energy beside many of their compounds, so one that has been made can seem unstable, most of all where that element is among its competing phases.", "r²SCAN can give a metal moments that are too large, or that the real one lacks, and can choose the wrong order."], "values": {"mean_charges_e": {"Fe": -2.22, "Al": 1.71, "Si": -0.7}, "mean_basin_volumes_Å3": {"Fe": 20.1, "Al": 7.6, "Si": 14.2}}, "structure": {"origin_choice": 2, "cell": {"a": 10.727}, "sites": [["Fe", "32e", 0.2148, 0.2148, 0.2148], ["Al", "48f", 0.4232, 0.125, 0.125], ["Si", "16c", 0, 0, 0]], "relaxed_in": "r²SCAN", "starting_structure": "a calculated one from the Materials Project"}, "ground_state": {"method": "r²SCAN", "program": "our DFT code", "energy_above_hull_meV_per_atom": 8, "magnetic_order": "antiferromagnetic"}, "run_times": {"this_property": ["Our DFT code, r²SCAN single point with Bader charges (24 atoms, 7×7×7 k-mesh, spin-polarised): 32 s on 16 vCPUs (AMD EPYC)."]}}